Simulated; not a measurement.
{"property": "core-level binding energies and their shifts (XPS)", "surface": "bare CoSi₂(111), ending in a Si–Co–Si trilayer", "species": "SnCl4 (tin tetrachloride), adsorbed whole. 2 of its Cl are each bonded to 1 Co and 1 Si of the surface; its Sn is bonded to 1 Si of the surface.", "structure_from": "r²SCAN+rVV10 in our DFT code relaxed it, after a search with a learned potential. It's the lowest structure found in which the adsorbate stays whole, but the search also met a lower product of a reaction. In that functional it lies at -1.84 eV from the clean slab and the free adsorbate.", "series": ["Core levels after adsorption of the compounds MCl4 on bare CoSi₂(111), ending in a Si–Co–Si trilayer, changing the central atom M", "Core levels after adsorption of SnCl4 on bare silicides and aluminides, changing the compound"], "slab": "The slab was cut from the bulk crystal, with 3 Si–Co–Si trilayers. The lowest is held at the bulk's places. Here its cell has 54 Si, 27 Co, Sn and 4 Cl in all, on 1.10 nm², which makes 0.91 of the added species per nm².", "definition": "A binding energy is the energy that takes one electron out of that atom's core shell, with the other electrons relaxed and the nuclei held, as in the main line of an X-ray photoelectron spectrum (XPS). It counts from the Fermi level. For a shift from a gas, the clean face's work function is added. A shift is this line less the other, so that a positive one is a higher binding energy. Its initial-state part is the change in the depth of the shell's Kohn–Sham level without a hole, and its final-state part is the rest, which is negative where the hole is better screened. Satellites, multiplets and vibrations are left out.", "method": "Plane-wave PAW DFT in VASP 6.6.1, in r²SCAN, RPBE and PBEsol, all on that one structure, with a cutoff of 450 eV, real-space projectors, Gaussian smearing of 0.15 eV, a shifted 3×3 mesh, and the Coulomb kernel cut off across the vacuum. The PAW files are Si_GW, Co, Sn_d and Cl_GW. Each energy is the difference of two self-consistent total energies, with and without the hole (ΔSCF). The hole is spherical and has no spin, and the rest of the core is frozen. The runs have no spin. The electron goes to the Fermi level. Our own classical correction, for a charge and its mirror image with the calculated dipole, takes out the repulsion of the hole's periodic images. Charges are Bader's, from critic2, and count the hole's own. They're only a rough guide to a shift, since a hole makes its atom's basin swell, and the border between two atoms of one element moves easily. So a species' gain of Bader electrons overstates what the hole draws from the slab, most of all where its atom is bonded to the surface. A bond here is a distance within about 0.4 Å of the sum of two covalent radii.", "scale": "The calculation gives only differences, so each functional is made to match one measured line of each element, which no shift depends on: Sn 3d5/2 at 484.9 eV from the Fermi level in white tin (as given by the X-Ray Data Booklet); Cl 2p3/2 at 207.39 eV in HCl gas (as given by Beach, 1985); Co 2p3/2 at 778.06 eV from the Fermi level in CoTe₂ (as given by Shelke et al., 2025); Si 2p3/2 at 107.1 eV in SiH4 gas (our estimate from the 107.3 eV that Ozaki et al., 2016 give for Si 2p, which we take for the doublet's centre).", "known_errors": "Our lab check was on faces of metals, clean and with atoms or small molecules. r²SCAN missed 19 measured shifts of the substrate's own top atoms by 0.07 eV on average, or 20% of their mean size (RPBE by 0.06 eV and PBEsol by 0.06 eV), and by 0.1 at most, and had the right sign in 15 of the 15 of 0.2 eV or more. It missed 34 binding energies by 0.20 eV on average, or 0.05% (RPBE by 0.26 eV and PBEsol by 0.27 eV), and by 0.7 at most. In a change of those from one species or surface to another it missed by 0.29 eV, or 23% of the changes' mean size. That met our own marks. It had no case like this one, with such a species on this sort of substrate, so these values' errors may be larger. The scale of Sn and Co is set in a metallic crystal, and carries over to other materials less well. On such scales r²SCAN's binding energies of gases were off from measurements by -0.1 to +0.1 eV for Sn, -1.2 to -0.3 eV for Ti, -1.1 to -0.3 eV for Cr, +0.3 to +0.4 eV for Fe and +0.2 to +0.9 eV for Co (at most 0.3%), and no other element was tested. A distance between such a line and another element's has that error too, and shifts between like compounds should be surer. On the molecules by which we chose the PAW files, r²SCAN's shifts differed on average from those of all-electron PySCF, whose whole core relaxes, by 0.03 eV for Sn (1%; 5 molecules; 0.17 eV in the final-state part alone), 0.09 eV for Cl (3%; 7 molecules; 0.03 eV in the final-state part alone), 0.04 eV for Co (5%; 2 molecules; 0.17 eV in the final-state part alone) and 0.18 eV for Si (7%; 6 molecules; 0.11 eV in the final-state part alone). In tests on Al, Cu or Ru, a line moved by 0.02 eV on average and 0.07 at most with the holes twice as far apart, at the same coverage (6 holes, in PBEsol); by 0.01 eV on average and 0.02 at most with a finer k-mesh (6 holes, in PBEsol); by 0.04 eV on average and 0.14 at most with a cutoff of 600 eV and exact projectors (6 holes, in r²SCAN). At the top of a tall species the holes' distance moved one by 0.11 eV. No thicker slab of a metal was tested. No shift of a surface species from a free molecule was checked against measurements, and such a one also has the error of the face's vacuum level. The lines are for this coverage, and include the field of the species in the other cells. In three PBEsol tests outside metals, a quarter of the coverage moved a line by 0.14 to 0.37 eV, or 14 to 27% of the species' change to the vacuum level. A line also depends on its structure: bonds 0.02 Å shorter moved one molecule's Hf 4f by 0.22 eV.", "doubts_on_the_structure": ["It counts as whole, but has 2 Sn–Cl bonds stretched by over 18%, and so has gone part of the way to a reaction."], "substrate": {"about": "Its own lines are of a hole in a supercell of 81 atoms of the bulk crystal, at the slab's calculated lattice. The scales' crystals have lattices of their own, so even a pure metal's line can differ a little from the one that sets its scale.", "binding_energy_eV": {"Co 2p3/2": {"r²SCAN": 778.54, "RPBE": 778.61, "PBEsol": 778.59}, "Si 2p3/2": {"r²SCAN": 99.39, "RPBE": 99.5, "PBEsol": 99.58}}, "clean_face's_work_function_eV": {"r²SCAN": 5.29, "RPBE": 5.06, "PBEsol": 5.2}, "work_function_with_the_species_in_r²SCAN_eV": 5.55}, "lines": [{"line": "Sn 3d5/2", "atom": "Sn1", "which_is": "Sn in SnCl4, bonded to 2 Cl, and to Si of the surface", "atoms_like_it_with_itself": 1, "bond_lengths_ang": {"Cl": [2.34, 2.35], "surface Si": [2.63]}, "height_over_the_clean_face's_outermost_heavy_atom_ang": 2.5, "binding_energy_eV": {"r²SCAN": 486.28, "RPBE": 486.11, "PBEsol": 486.05}, "shifts": [{"from": "free SnCl4's Sn bonded to 4 Cl", "eV": {"r²SCAN": -3.43, "RPBE": -3.5, "PBEsol": -3.47}, "initial-state_part_in_r²SCAN_eV": -0.61, "final-state_part_in_r²SCAN_eV": -2.82}], "in_r²SCAN": {"bader_charge_without_and_with_the_hole_e": [1.33, 1.4], "species'_gain_of_bader_electrons_with_the_hole": 0.81, "correction_for_the_hole's_images_already_included_eV": -0.01}}, {"line": "Cl 2p3/2", "atom": "Cl2", "which_is": "Cl in SnCl4, bonded to Si and Co of the surface", "atoms_like_it_with_itself": 2, "bond_lengths_ang": {"surface Si": [2.27], "surface Co": [2.47]}, "height_over_the_clean_face's_outermost_heavy_atom_ang": 1.8, "binding_energy_eV": {"r²SCAN": 198.84, "RPBE": 198.86, "PBEsol": 198.9}, "shifts": [{"from": "free SnCl4's Cl bonded to Sn", "eV": {"r²SCAN": -2.14, "RPBE": -2.25, "PBEsol": -2.16}, "initial-state_part_in_r²SCAN_eV": 0.73, "final-state_part_in_r²SCAN_eV": -2.87}], "in_r²SCAN": {"bader_charge_without_and_with_the_hole_e": [-0.66, -0.1], "species'_gain_of_bader_electrons_with_the_hole": 0.52, "correction_for_the_hole's_images_already_included_eV": -0.01}}, {"line": "Cl 2p3/2", "atom": "Cl3", "which_is": "Cl in SnCl4, bonded to Sn", "atoms_like_it_with_itself": 2, "bond_lengths_ang": {"Sn": [2.35]}, "height_over_the_clean_face's_outermost_heavy_atom_ang": 3.6, "binding_energy_eV": {"r²SCAN": 198.05, "RPBE": 198.04, "PBEsol": 198.04}, "shifts": [{"from": "free SnCl4's Cl bonded to Sn", "eV": {"r²SCAN": -2.94, "RPBE": -3.06, "PBEsol": -3.02}, "initial-state_part_in_r²SCAN_eV": -0.59, "final-state_part_in_r²SCAN_eV": -2.35}], "in_r²SCAN": {"bader_charge_without_and_with_the_hole_e": [-0.55, 0.04], "species'_gain_of_bader_electrons_with_the_hole": 0.62, "range_of_the_like_atoms'_initial-state_shifts_from_this_one_eV": [0.0, 0.08], "correction_for_the_hole's_images_already_included_eV": -0.06}}, {"line": "Co 2p3/2", "atom": "Co4", "which_is": "surface Co bonded to 7 Si, and to Cl of the species", "atoms_like_it_with_itself": 2, "bond_lengths_ang": {"Si": "2.26 to 2.37", "species Cl": [2.47]}, "height_over_the_clean_face's_outermost_heavy_atom_ang": -0.5, "binding_energy_eV": {"r²SCAN": 778.24, "RPBE": 778.3, "PBEsol": 778.31}, "shifts": [{"from": "the substrate's own line", "eV": {"r²SCAN": -0.3, "RPBE": -0.31, "PBEsol": -0.28}, "initial-state_part_in_r²SCAN_eV": -0.13, "final-state_part_in_r²SCAN_eV": -0.17}], "in_r²SCAN": {"bader_charge_without_and_with_the_hole_e": [-0.81, -0.56], "correction_for_the_hole's_images_already_included_eV": 0.0}}, {"line": "Si 2p3/2", "atom": "Si5", "which_is": "surface Si bonded to 3 Co and 2 Si, and to Cl of the species", "atoms_like_it_with_itself": 2, "bond_lengths_ang": {"Co": [2.21, 2.21, 2.33], "Si": [2.54, 2.59], "species Cl": [2.26]}, "height_over_the_clean_face's_outermost_heavy_atom_ang": -0.1, "binding_energy_eV": {"r²SCAN": 99.34, "RPBE": 99.42, "PBEsol": 99.52}, "shifts": [{"from": "the substrate's own line", "eV": {"r²SCAN": -0.05, "RPBE": -0.08, "PBEsol": -0.05}, "initial-state_part_in_r²SCAN_eV": 0.15, "final-state_part_in_r²SCAN_eV": -0.2}], "in_r²SCAN": {"bader_charge_without_and_with_the_hole_e": [0.86, -0.09], "correction_for_the_hole's_images_already_included_eV": 0.0}}, {"line": "Si 2p3/2", "atom": "Si6", "which_is": "surface Si bonded to 3 Co and 3 Si, and to Sn of the species", "atoms_like_it_with_itself": 1, "bond_lengths_ang": {"Co": [2.22, 2.26, 2.26], "Si": [2.52, 2.52, 2.54], "species Sn": [2.63]}, "height_over_the_clean_face's_outermost_heavy_atom_ang": -0.1, "binding_energy_eV": {"r²SCAN": 99.15, "RPBE": 99.24, "PBEsol": 99.34}, "shifts": [{"from": "the substrate's own line", "eV": {"r²SCAN": -0.24, "RPBE": -0.26, "PBEsol": -0.23}, "initial-state_part_in_r²SCAN_eV": -0.13, "final-state_part_in_r²SCAN_eV": -0.11}], "in_r²SCAN": {"bader_charge_without_and_with_the_hole_e": [0.42, -0.54], "correction_for_the_hole's_images_already_included_eV": 0.0}}], "agreement_of_the_functionals": {"shifts_whose_sign_they_agree_on": 5, "shifts_whose_sign_they_disagree_on": 0, "other_shifts_within_0.1_eV_of_zero_in_one_or_more": 1, "their_mean_span": "0.06 eV, or 4% of the shifts' mean size"}, "clean_face's_top_atoms'_binding_energies_in_r²SCAN_eV": ["Si bonded to 3 Co and 3 Si, 0.0 Å deep: 98.54", "Co bonded to 7 Si, 0.7 Å deep: 778.24", "Si bonded to 4 Co and 3 Si, 1.4 Å deep: 99.23", "Si bonded to 4 Co, 2.9 Å deep: 99.33"], "structure": {"about": "In Å, with z along the outward normal. The atoms with lines are numbered, and the rest of the species and the slab's nearest atoms follow.", "cell_ang": [[11.259, 0.0, 0.0], [-5.629, 9.75, 0.0], [0.0, 0.0, 22.0]], "atoms": ["Sn1 0.00 0.00 0.00", "Cl2 -1.80 2.12 -0.72", "Cl3 -1.80 -1.04 1.10", "Co4 -1.73 1.19 -3.01", "Si5 2.17 -3.21 -2.53", "Si6 0.22 0.12 -2.62", "Cl 1.36 0.79 1.73", "Cl 0.94 -2.62 -0.73", "Co 2.08 -5.30 -3.22", "Co 3.95 -2.06 -3.17", "Co 2.07 1.19 -3.22", "Co 0.17 -2.11 -3.01", "Si -1.69 3.48 -2.53", "Si -3.67 0.04 -2.50", "Si -3.57 2.27 -3.93", "Si -1.70 -0.99 -3.87", "Si -1.70 1.18 -5.37", "Si 0.16 2.29 -3.91", "Si 2.07 -1.02 -3.91", "Si 3.99 -4.20 -4.00", "Si 0.19 -4.24 -3.93", "Si -1.80 -3.20 -2.50", "Si 0.17 -2.07 -5.37", "Si 2.06 1.18 -5.49"]}, "run_times": ["the ground state of a slab in VASP, in PBEsol and then RPBE and then r²SCAN (86 atoms): 2,044 s on 16 vCPUs (AMD EPYC).", "a core hole of a slab in VASP, in PBEsol and then RPBE and then r²SCAN, 6 runs (86 atoms): 1,333 to 1,973 s each on 16 vCPUs (AMD EPYC)."]}